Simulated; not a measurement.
{"formula": "Zn4Te3Se", "space_group": "P-43m", "property": "point defect", "of": {"defect": "N on Se's site"}, "method": {"name": "HSE06 supercell at one k-point, with the atoms held where r²SCAN+rVV10 left them after a search in PBEsol, and corrected for its size", "program": "VASP 6.6.1, with our DFT code for the band gap and the permittivities, and pydefect 0.10.1 for the correction", "known_error": "Only two deep acceptors' levels were checked, which were 0.06 and 0.13 eV deeper than measured."}, "notes": ["Charges from +3 to −1 were calculated, in a supercell of 48 atoms whose images lie 10.3 Å apart. There, at one mean-value k-point, away from Γ, VASP relaxed 13 defect structures with PBEsol, and then, with r²SCAN+rVV10, the best at each charge that the defect held. A relaxation stops, often at its first step in the second functional, once it is predicted to gain under 4 meV more in the first or 8 meV in the second, and that gain is counted. One that runs out of steps may have up to 50 meV left. The size correction (after Kumagai and Oba) uses a static permittivity of 10.2.", "Only the nearest neighbours are listed, so longer bonds may be left out.", "A shallow level's depth isn't the hybrid's own, since the model takes its mass and permittivity from the study in r²SCAN.", "The remaining notes are on the crystal's structure and ground state.", "The gap in r²SCAN+rVV10 is typically 20 to 30% too narrow, by our tests.", "With spin–orbit coupling a gap in r²SCAN+rVV10 is usually too narrow, so it needn't be nearer the real one than the gap without."], "caution": "Some of these results are doubtful; see the notes after them.", "structure": {"cell": {"a": 5.974}, "sites": [["Zn", "4e", 0.2406, 0.2406, 0.2406], ["Te", "3c", 0, 0.5, 0.5], ["Se", "1a", 0, 0, 0]], "relaxed_in": "r²SCAN+rVV10", "starting_structure": "an ordered model of a disordered alloy, made by putting other elements into a structure from the Materials Project or the Crystallography Open Database and relaxing it with the learned potential PET-OMat"}, "values": {"host_band_gap_eV": 2.08, "stable_charges": [0, -1], "transition_levels": [{"charges": "0/-1", "above_valence_band_eV": 0.08, "below_conduction_band_eV": 2.0, "kind": "shallow acceptor"}]}, "ground_state": {"method": "r²SCAN+rVV10", "program": "our DFT code", "energy_above_hull_meV_per_atom": 18, "magnetic_order": "none"}, "notes_on_the_results": {"notes": ["VASP then ran HSE06 on two of the defect's structures and on the perfect cell, with the atoms held. Those are the states that were stable in r²SCAN or might become so, and the hybrid hasn't tested any other charge. The valence-band top is the perfect cell's highest level, moved by r²SCAN's step from its k-point to the true top, and the gap of 2.1 eV is HSE06's by our DFT code. These values leave out spin–orbit coupling, which narrows the ground state's gap by 0.24 eV.", "As the Fermi level rises through the gap, the defect's charge goes from 0 to −1. (0/−1) is shallow: no deeper state of its hole was found, and a hydrogen-like model with a calculated band mass of 0.61 free-electron masses binds it by roughly 0.08 eV. No positive state was found to be stable in the gap.", "Counting from the valence-band top, the study from r²SCAN+rVV10's energies, in the same gap, has (0/−1) shallow, about 0.08 eV from the valence-band top by a hydrogen-like model.", "At a charge of −1, it has 4 Zn at 1.98 Å, where Se had 4 Zn at 2.49 Å.", "At a charge of +3 and +1 at least one starting structure didn't settle, or rearranged the whole cell, and is left out."]}, "run_times": {"this_property": ["Our DFT code, r²SCAN single point, 2 runs (8 atoms): 5 s (54 k-points) and 8 s (256 k-points) on 4 vCPUs (AMD EPYC 9R45).", "Our DFT code, r²SCAN single point with band energies, 3 runs (8 atoms): from 6 s (5×5×5 k-mesh, bands at 4 k-points) to 14 s (54 k-points, bands at 19 k-points) on 4 vCPUs, summing to 33 s.", "Our DFT code, HSE06 single point with band energies (8 atoms, 54 k-points, bands at 1 k-point): 15 s on 16 vCPUs (AMD EPYC).", "Our DFT code, r²SCAN DFPT Γ-point phonons, permittivity and Born charges with their ground state (8 atoms, 5×5×5 k-mesh, 5×5×5 k-mesh for the density and further k-points of its own for the field's response): 30 s on 16 vCPUs (AMD EPYC).", "pydefect, finite-size charge corrections, 16 runs: 2 to 3 s each on 4 vCPUs (Intel Xeon), summing to 33 s.", "Its runs, timed or not, include those on the perfect crystal, and the semilocal search for the defect's structures."]}}